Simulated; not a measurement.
{"formula": "Y3Au3Sb4", "space_group": "I-43d", "property": "surface energy and band edges", "of": {"face": "(1 0 0)", "termination": "half a plane of Y2Au2, with 2 Sb at 0.86 Å beneath it as cut"}, "method": {"name": "r²SCAN on a slab, with HSE06 for the band edges that are marked so", "program": "dft", "known_error": "In our tests on ten faces, ionisation energies were on average 0.4 eV off in HSE06 and 0.8 in r²SCAN, and up to 1.1 and 1.7 too low (MgO), and seven faces' affinities 0.3 and 0.4 eV off on average, and up to 0.9 and 1.2; the surface energy is untested."}, "notes": ["The band edges given are the crystal's own.", "The surface stress is rough: in our test on one face of a metal, it went from 0.8 to 1.9 N/m with the mesh and the thickness.", "The cut leaves half of one plane on each side, and a face that ends in a whole plane can have very different values.", "The cut breaks 16.3 Y–Sb (3.39 to 3.47 Å) and 8.1 Au–Sb (2.78 Å) bonds per nm², besides 8.1 Y–Au (3.03 Å) contacts, for the two new faces together.", "The slab is bare and stoichiometric. A learned potential (PET-OMat) chose its cut and starting positions, from which r²SCAN relaxed it, with its middle held. A reconstruction may have been missed.", "The values leave out spin–orbit coupling."], "caution": "Some of these results are doubtful; see the notes after them.", "structure": {"cell": {"a": 9.908}, "sites": [["Y", "12a", 0.375, 0, 0.25], ["Au", "12b", 0.875, 0, 0.25], ["Sb", "16c", 0.0867, 0.0867, 0.0867]], "relaxed_in": "r²SCAN", "starting_structure": "a measured one from the Crystallography Open Database", "slab": {"atoms": 100, "thickness_A": 24.8, "surface_cell": {"a": 9.91, "b": 9.91, "gamma": 90.0}}}, "values": {"surface_energy_J_per_m2": 1.04, "ionisation_energy_eV": 4.63, "electron_affinity_eV": 3.84, "ionisation_energy_hse06_eV": 4.73, "electron_affinity_hse06_eV": 3.75, "work_function_eV": 4.44, "gap_at_face_eV": 0.0, "tensile_surface_stress_averaged_over_directions_N_per_m": 1.0, "outer_atoms_move_out_from_slab_middle_A": {"Y": -0.5, "Au": -0.65}}, "ground_state": {"method": "r²SCAN", "program": "dft", "energy_above_hull_meV_per_atom": 0, "magnetic_order": "none"}, "notes_on_the_results": {"notes": ["The face has states of its own at the Fermi level. Moments or a larger reconstruction could open a gap and lower the energy.", "HSE06 was run on a mesh that is coarse for a slab with no gap, so its band edges are less sure.", "Another cut of this face gives 1.0 J/m², as the mean of its two sides.", "The remaining notes are on the crystal's structure and ground state.", "Without spin–orbit coupling, a narrow gap in r²SCAN of a compound of Sb, Te, Hg or Tl can be too wide as well as too narrow."]}, "run_times": {"this_property": ["The learned potential PET-OMat, first guess at the structure, which DFT may not use (20 atoms): 9 s on 4 vCPUs (AMD EPYC).", "The learned potential PET-OMat, screening and relaxations of candidate slabs, 3 runs (at most 128 atoms): from 99 s (1 face) to 4.4 min (7 faces) on 16 vCPUs (AMD EPYC), summing to 7.7 min.", "r²SCAN single point, 26 runs: from 31 s (20 atoms, 72 k-points) to 6.2 min (100 atoms, 28 k-points, cell with vacuum) on 16 vCPUs (AMD EPYC), summing to 60 min.", "r²SCAN single point, 3 runs: from 46 s (20 atoms, 63 k-points) to 57 s (40 atoms, 4 k-points, cell with vacuum) on 4 vCPUs (AMD EPYC), summing to 2.7 min.", "r²SCAN relaxation in a fixed cell, 13 runs (cell with vacuum): from 53 s (40 atoms, 9 k-points, 7 steps) to 7.3 min (100 atoms, 15 k-points, 7 steps) on 16 vCPUs (AMD EPYC), summing to 43 min.", "HSE06 single point with band energies (20 atoms, 32 k-points, bands at 1 k-point): 1.8 min on 16 vCPUs (AMD EPYC).", "r²SCAN single point with band energies (20 atoms, 32 k-points, bands at 1 k-point): 14 s on 4 vCPUs (AMD EPYC).", "r²SCAN single point with band energies, 2 runs (cell with vacuum): 2.8 min (60 atoms, 16 k-points, bands at 20 k-points) and 4.2 min (100 atoms, 9 k-points, bands at 14 k-points) on 16 vCPUs (AMD EPYC).", "HSE06 single point, 5 runs (cell with vacuum): from 67 s (40 atoms, 4 k-points) to 9.3 min (60 atoms, 9 k-points) on 16 vCPUs (AMD EPYC), summing to 28 min.", "Together these used 39 vCPU-hours.", "These runs were for 6 cuts of its faces together."]}}